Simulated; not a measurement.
{"formula": "Y2NbIr4Ga3", "space_group": "P-4m2", "property": "plasma frequency and Fermi velocity", "method": {"name": "r²SCAN", "program": "The DFT code and BoltzTraP2 26.3.1", "known_error": "In our tests on 28 metals, its plasma frequencies missed the measured ones by 13% in the median and were mostly too high, most of all in the magnets Fe and FeSn, at 1.7 and 2.6 times the measured."}, "notes": ["BoltzTraP2 interpolated the bands from 276 irreducible k-points. The sums over the Fermi surface are at 300 K, without spin–orbit coupling. The plasma frequency is Drude's, unscreened. All electrons are taken to have one mean free path λ, which isn't calculated. Correlations that make electrons heavier are left out."], "values": {"plasma_frequency_eV": 2.95, "rms_fermi_velocity_1e5_m_per_s": 3.19, "resistivity_times_mean_free_path_1e-16_ohm_m2": 18.7, "lowest_plasma_frequency_eV": 2.51, "highest_plasma_frequency_eV": 3.15, "resistivity_times_mean_free_path_along_best_axis_1e-16_ohm_m2": 16.2, "resistivity_times_mean_free_path_along_worst_axis_1e-16_ohm_m2": 27.3}, "structure": {"cell": {"a": 4.162, "c": 10.636}, "sites": [["Y", "2g", 0, 0.5, 0.2769], ["Nb", "1a", 0, 0, 0], ["Ir", "1c", 0.5, 0.5, 0.5], ["Ir", "1d", 0, 0, 0.5], ["Ir", "2g", 0, 0.5, 0.8592], ["Ga", "1b", 0.5, 0.5, 0], ["Ga", "2g", 0, 0.5, 0.6261]], "relaxed_in": "r²SCAN", "starting_structure": "a calculated one from the Alexandria database"}, "ground_state": {"method": "r²SCAN", "program": "dft", "energy_above_hull_meV_per_atom": 56, "magnetic_order": "none"}, "notes_on_the_results": {"notes": ["The plasma frequency is 3.15 eV in the ab plane and 2.51 along c, with a root mean square of 2.95. On their own k-mesh, these sums have 0.60 states per eV and atom at the Fermi level.", "The resistivity times λ is 16.2 × 10⁻¹⁶ Ω m² in the ab plane and 27.3 along c, with a harmonic mean of 18.7."]}, "run_times": {"this_property": ["r²SCAN single point with band energies (10 atoms, 256 k-points, bands at 50 k-points): 22 s on 4 vCPUs (AMD EPYC).", "r²SCAN single point with band energies, 4 runs (10 atoms, 256 k-points): from 12 s (bands at 126 k-points) to 32 s (bands at 320 k-points) on 16 vCPUs (AMD EPYC), summing to 83 s.", "BoltzTraP2, band interpolation and Boltzmann transport, 3 runs (10 atoms, 9 bands): from 3 s (50 irreducible k-points) to 3 s (276 irreducible k-points) on 4 vCPUs (Intel Xeon), summing to 9 s.", "Together these used 24 vCPU-minutes."]}}